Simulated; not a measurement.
{"formula": "La6Ni2Au", "space_group": "Immm", "property": "Mössbauer parameters", "of": {"nucleus": "197Au"}, "method": {"name": "r²SCAN", "program": "dft", "known_error": "Those of linear gold(I) were 11 to 38% too small, and those of square-planar gold(III) up to 1.9 mm/s off, most of all where the measured one is near zero."}, "notes": ["Spin–orbit coupling is left out, which can move the gradients at and beside Au. In our tests it moved some heavy elements' by next to nothing, and Bi's in Bi₂Se₃ by over half.", "The line was fitted to shifts from −1.47 to +2.45 mm/s, so one outside that range may be further off."], "structure": {"cell": {"a": 9.374, "b": 10.39, "c": 10.554}, "sites": [["La", "8l", 0, 0.2914, 0.203], ["La", "8m", 0.2099, 0, 0.1678], ["La", "8n", 0.3069, 0.3259, 0], ["Ni", "4g", 0, 0.1281, 0], ["Ni", "4i", 0, 0, 0.3646], ["Au", "2b", 0, 0.5, 0.5], ["Au", "2d", 0.5, 0, 0.5]], "relaxed_in": "r²SCAN", "starting_structure": "a calculated one from the Alexandria database"}, "values": {"sites": {"Au1": {"isomer_shift_mm_per_s": null, "quadrupole_splitting_mm_per_s": -2.72, "Vzz_1e21_V_per_m2": -23.3, "asymmetry": 0.8, "Vzz_axis": "along b"}, "Au2": {"isomer_shift_mm_per_s": null, "quadrupole_splitting_mm_per_s": -3.05, "Vzz_1e21_V_per_m2": -28.5, "asymmetry": 0.24, "Vzz_axis": "along a"}}}, "ground_state": {"method": "r²SCAN", "program": "dft", "energy_above_hull_meV_per_atom": 15, "magnetic_order": "none"}, "notes_on_the_results": {"notes": ["The parameters are for atoms at rest. Velocities are for the γ ray of 77.3 keV. The splitting has the sign of eQVzz, for the ground level's tabulated quadrupole moment Q of +547 mb (Stone, IAEA, INDC(NDS)-0833, 2021). A site's number counts its element's sites in the structure's order.", "At Au1 the isomer shift comes out as +5.15 mm/s.", "At Au2 the isomer shift comes out as +7.21 mm/s.", "By Löwdin's projections in the DFT code, Au1's d orbitals hold 9.61 electrons, and dxy + dx²−y² − (dxz + dyz)/2 − dz² is −0.02, with z along the axis of Vzz; Au2's d orbitals hold 9.53 electrons, and dxy + dx²−y² − (dxz + dyz)/2 − dz² is −0.03, with z along the axis of Vzz. These counts move charge from anions to cations, so they compare only between sites with like neighbours, and to about 0.03 electron. A positive imbalance makes Vzz more positive, but uneven p orbitals, which aren't counted, often outweigh it.", "The isomer shift is against a source in Pt, from the density at the nucleus by a straight line that is fitted to the measured shifts of 12 sites. It misses those by nearly a fifth of their range, so the shift isn't given as a value."]}, "run_times": {"this_property": ["r²SCAN single point with electric field gradients (18 atoms, 360 k-points): 3.1 min on 4 vCPUs (Intel Xeon).", "r²SCAN single point with electric field gradients on a coarser k-mesh as a check (18 atoms, 192 k-points): 51 s on 4 vCPUs (Intel Xeon).", "r²SCAN single point (18 atoms, 192 k-points): 39 s on 16 vCPUs (AMD EPYC).", "Together these used 26 vCPU-minutes."]}}